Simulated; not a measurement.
{"formula": "Ti3WCo2", "space_group": "P4/mmm", "property": "magnetocrystalline anisotropy and orbital moments", "method": {"name": "r²SCAN with spin–orbit coupling, in the projected form, by second variation, summed by tetrahedra", "program": "dft", "known_error": "On 20 ferromagnetic metals in our tests, given their measured structures and orders, it had the measured easy direction for 16 and the anisotropy constant within a factor of two for 10, but another order can reverse its sign. r²SCAN has no unique form for spins that can tilt. On 60 random magnets with small cells, in the DFT code but with smearing, older PAW data and coarser k-meshes, the spin–orbit part in its multicollinear form, which we trust less, differed from the projected form's by a median of 21%, and had the other sign for 6. In the projected form, second variation came within 10% of self-consistent runs for 56 of the 58 of those that had both."}, "notes": ["With so heavy an element, second variation can be a third off a self-consistent result.", "The anisotropy is for 0 K, and includes the dipolar energy. We haven't tested the orbital moments against measurements.", "An element's sites are numbered as they come in the structure.", "The remaining notes are on the crystal's structure and ground state.", "r²SCAN puts the magnetic metals Cr, Fe and Co too low in energy beside many of their compounds, so one that has been made can seem unstable, most of all where that element is among its competing phases.", "r²SCAN can give a metal moments that are too large, or that the real one lacks, and can choose the wrong order."], "caution": "The crystal's structure or ground state is in some doubt; see the notes after the results.", "structure": {"cell": {"a": 3.045, "c": 9.224}, "sites": [["Ti", "1a", 0, 0, 0], ["Ti", "2g", 0, 0, 0.3232], ["W", "1d", 0.5, 0.5, 0.5], ["Co", "2h", 0.5, 0.5, 0.1573]], "relaxed_in": "r²SCAN", "starting_structure": "a calculated one from the Alexandria database"}, "values": {"anisotropy_constant_MJ_per_m3": -0.38, "anisotropy_energy_meV_per_magnetic_atom": -0.1, "easy_plane_at_right_angles_to": "c", "direction_is_clear_of_the_k_point_error": true, "spin_magnetisation_T": 0.17, "orbital_moments_μB": {"spins along c": {"Ti1": -0.014, "Ti2": -0.015, "W": -0.003, "Co": 0.05}, "spins along [110]": {"Ti1": -0.024, "Ti2": -0.024, "W": -0.015, "Co": 0.051}}}, "ground_state": {"method": "r²SCAN", "program": "dft", "energy_above_hull_meV_per_atom": 63, "magnetic_order": "ferromagnetic", "kind_of_order_is_decided_in_this_method": false}, "notes_on_the_results": {"notes": ["Spin–orbit coupling is added to the collinear state by second variation. In r²SCAN the spin moments within atomic spheres are Ti1 −0.41, Ti2 −0.20, Co 1.36 μB. The magnetic atoms are taken to be those of Co.", "The spins lie in the plane at right angles to c. Along c they cost 0.102 meV per magnetic atom more, so K = −0.383 MJ/m³, to within about 0.184 from the k-points and how they are summed.", "In meV per magnetic atom, the energy along [110] less that along c is made of −0.0287 from spin–orbit coupling in second variation with smearing, −0.0706 from removing the smearing and −0.0029 from the dipolar fields between the atoms (without a sample's shape). Half the change in each element's spin–orbit energy is Ti −0.0147, W +0.0323, Co −0.0093. That splits what two elements cause together equally between them, and would add up to the first part if second order were exact. Here the shares add up to +0.0083, which is far from it, so they are at best a rough guide to which element causes the anisotropy.", "Orbital moments are means over a site's atoms, projected on orthogonalised (Löwdin) atomic orbitals, in second variation, and positive where parallel to the atom's spin.", "The anisotropy field 2|K|/M would be 5.7 T, but no field, magnetic hardness or energy product is given as a value where μ₀M is under 0.2 T.", "The dipolar part is summed over the spin density of the run without spin–orbit coupling. It leaves out each atom's field on itself, taking an atom to be all the points that lie nearest to it. With touching spheres as the atoms, it would be −0.002 meV per magnetic atom, in place of −0.003.", "In its projected form, r²SCAN sees the spin density only along the direction that is being tested, so a tilt of the spins away from that direction has no exchange field.", "By the DFT code's own check, second variation's spin–orbit part may be off even in sign, through terms of higher order in the coupling or too coarse a k-mesh.", "The finest k-mesh has 11,664 points. The directions' energies are summed on it by tetrahedra, which have no smearing but converge more slowly with the k-mesh. The density, the spin and orbital moments and the elements' shares have a Gaussian smearing of 0.1 eV. The PAW data and the cutoff, of 561 eV, are the defaults of the DFT code.", "The remaining notes are on the crystal's structure and ground state.", "The magnetic order is undecided, since the lowest states are too close to rank with confidence."]}, "run_times": {"this_property": ["r²SCAN single point (6 atoms, 432 k-points, spin-polarised): 13 s on 4 vCPUs (Intel Xeon).", "NumPy and SciPy, dipolar sum over the spin density: 3 s on 4 vCPUs (Intel Xeon).", "r²SCAN single point with force-theorem magnetic anisotropy, continued from the converged state, 2 runs (6 atoms, 432 k-points, spin-polarised): 1.7 min (3,456-point k-mesh for the non-self-consistent bands) and 4.0 min (11,664-point k-mesh for the non-self-consistent bands) on 4 vCPUs (Intel Xeon).", "Together these used 24 vCPU-minutes."]}}